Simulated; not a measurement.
{"formula": "KBi2SbO6", "space_group": "R3", "property": "electric field gradients and quadrupole couplings", "method": {"name": "r²SCAN", "program": "dft", "known_error": "In our tests on 74 crystals, 83 quadrupole couplings of various elements lay typically 10% from the measured ones, and within 25% four times in five, though small ones can be far off."}, "notes": ["The gradients are for atoms at rest. Vzz is the tensor's principal value of largest size. A coupling is the size of eQVzz/h, for the isotope's tabulated quadrupole moment Q (Stone, IAEA, INDC(NDS)-0833, 2021, and for Bi arXiv:2503.19488). A site's number counts its element's sites in the structure's order. The gradients are calculated with harder PAW data than usual, which can change the gradients at elements other than Bi by about a tenth.", "Spin–orbit coupling is left out, which can move the gradients at and beside Bi and Sb. In our tests it moved some heavy elements' by next to nothing, and Bi's in Bi₂Se₃ by over half.", "The remaining notes are on the crystal's structure and ground state.", "With spin–orbit coupling a gap in r²SCAN is usually too narrow, so it needn't be nearer the real one than the gap without."], "structure": {"cell": {"a": 5.966, "c": 15.323}, "sites": [["K", "3a", 0, 0, 0], ["Bi", "3a", 0, 0, 0.2222], ["Bi", "3a", 0, 0, 0.7298], ["Sb", "3a", 0, 0, 0.5249], ["O", "9b", 0.0612, 0.363, 0.1284], ["O", "9b", 0.1006, 0.7039, 0.2823]], "relaxed_in": "r²SCAN", "starting_structure": "a calculated one from the Alexandria database"}, "values": {"sites": {"K": {"Vzz_1e21_V_per_m2": 2.84, "asymmetry": 0.0, "isotope": "39K", "quadrupole_coupling_size_MHz": 4.14, "highest_NQR_line_MHz": 2.07}, "Bi1": {"Vzz_1e21_V_per_m2": 12.2, "asymmetry": 0.0, "Vzz_axis": "along c", "isotope": "209Bi", "quadrupole_coupling_size_MHz": 124, "highest_NQR_line_MHz": 20.7}, "Bi2": {"Vzz_1e21_V_per_m2": -26.9, "asymmetry": 0.0, "Vzz_axis": "along c", "isotope": "209Bi", "quadrupole_coupling_size_MHz": 274, "highest_NQR_line_MHz": 45.7}, "Sb": {"Vzz_1e21_V_per_m2": 1.82, "asymmetry": 0.0, "isotope": "121Sb", "quadrupole_coupling_size_MHz": 24.0, "highest_NQR_line_MHz": 7.19}, "O1": {"Vzz_1e21_V_per_m2": 8.57, "asymmetry": 0.62, "isotope": "17O", "quadrupole_coupling_size_MHz": 5.3, "highest_NQR_line_MHz": 1.49}, "O2": {"Vzz_1e21_V_per_m2": -7.58, "asymmetry": 0.3, "isotope": "17O", "quadrupole_coupling_size_MHz": 4.69, "highest_NQR_line_MHz": 1.38}}}, "ground_state": {"method": "r²SCAN", "program": "dft", "energy_above_hull_meV_per_atom": 80, "magnetic_order": "none"}, "notes_on_the_results": {"notes": ["By Löwdin's projections, Bi1's p orbital along the axis of Vzz holds 0.52 electrons, and the two across it 0.54 each on average; Bi2's p orbital along the axis of Vzz holds 0.58 electrons, and the two across it 0.52 each on average. These counts move charge from anions to cations, so they compare only between sites with like neighbours, and to about 0.03 electron. In our tests an imbalance of under 0.2 electron followed the gradient poorly.", "The remaining notes are on the crystal's structure and ground state.", "Without spin–orbit coupling, a wide gap in r²SCAN of an oxide of Bi is typically within about 10% of the measured edge of absorption."]}, "run_times": {"this_property": ["r²SCAN single point with electric field gradients (10 atoms, 320 k-points, 800 eV cutoff): 25 s on 4 vCPUs (AMD EPYC).", "r²SCAN single point (10 atoms, 320 k-points): 15 s on 4 vCPUs (AMD EPYC).", "Together these used 2.7 vCPU-minutes."]}}